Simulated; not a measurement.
{"formula": "Cs2LiCeF6", "space_group": "Fm-3m", "property": "effective masses", "method": {"name": "r²SCAN+U without spin–orbit coupling or phonons, as the bare bands' conductivity masses, averaged over each edge's carriers at 300 K", "program": "The DFT code and BoltzTraP2 26.3.1"}, "notes": ["The distance to the next band is the least at one k-point, among the states within 0.1 eV of the edge.", "A density-of-states mass is that of one band with both spins which would hold as many carriers.", "The moments are held in their order, which a real crystal may have lost at 300 K. Another order, even of nearly the same energy, can halve or double a heavy mass.", "Values are capped at 50 mₑ. A heavier mass is only rough, and the interpolation's noise can make it far too light.", "These masses can depend strongly on the U, and with the same U two codes differed by a quarter in one of our tests. Real carriers in such a crystal may hop as small polarons, which are left out.", "The remaining notes are on the crystal's structure and ground state.", "In our tests on UO₂, CeO₂ and CeF₃, the gap in r²SCAN+U was about 1 to 3 eV too narrow (against the measured gaps in Chen and Kaltsoyannis, J. Phys. Chem. C 126, 11426, 2022; Lukens et al., Chemical Science, 2023; and Itoh et al., Journal of Luminescence, 2009).", "r²SCAN+U can choose the wrong magnetic order, or give one to a crystal that really has none."], "caution": "Some of these results are doubtful; see the notes after them.", "values": {"electron_mass_mₑ": "over 50", "electron_density_of_states_mass_mₑ": 44, "effective_density_of_conduction_states_at_300_K_per_cm3": 7.2e+21, "conduction_bottom_at": "L", "distance_to_the_next_conduction_band_of_its_spin_eV": 0.0, "distance_to_the_conduction_bottom_of_the_other_spin_eV": 0.71, "hole_mass_mₑ": "over 50", "hole_density_of_states_mass_mₑ": 34, "effective_density_of_valence_states_at_300_K_per_cm3": 5e+21, "valence_top_at": "W", "distance_to_the_next_valence_band_of_its_spin_eV": "over 3", "distance_to_the_valence_top_of_the_other_spin_eV": "over 3"}, "structure": {"cell": {"a": 8.94}, "sites": [["Cs", "8c", 0.25, 0.25, 0.25], ["Li", "4a", 0, 0, 0], ["Ce", "4b", 0.5, 0.5, 0.5], ["F", "24e", 0.2422, 0, 0]], "relaxed_in": "r²SCAN+U (U = 1 eV on Ce)", "starting_structure": "a calculated one from the Materials Project"}, "ground_state": {"method": "r²SCAN+U", "program": "dft", "energy_above_hull_meV_per_atom": 50, "magnetic_order": "ferromagnetic", "kind_of_order_is_decided_in_this_method": false}, "notes_on_the_results": {"notes": ["Electrons, whose edge lies at L: 240 mₑ in all directions. Their density-of-states mass, that of one band with both spins which would hold as many carriers as all their valleys do, is 43.6 mₑ. At the edge's own wavevector, the next band of its spin lies 0.04 eV higher. Among the states within 0.1 eV of the edge, that vertical distance falls to zero. The other spin's edge lies about 0.71 eV higher.", "The valence band comes within 0.02 eV of its top at L too.", "Holes, whose edge lies at W: 4700 mₑ in all directions. Their band comes within 0.02 eV of that edge at L, where the gap counts as direct. Their density-of-states mass, that of one band with both spins which would hold as many carriers as all their valleys do, is 34.3 mₑ. At the edge's own wavevector, the next band of its spin lies 4.47 eV lower. Among the states within 0.1 eV of the edge, that vertical distance falls to about 4.42 eV. The other spin's edge lies about 4.40 eV lower.", "HSE06 puts the conduction bottom at X, so the electrons' masses may differ from these.", "HSE06 puts the valence top at X, so the holes' masses may differ from these.", "The gap of these bands, 2.37 eV, is well under HSE06's, 5.09, so their edges may be other states than the real ones, or have other shapes.", "The conduction band may be cerium's 4f, which r²SCAN misplaces.", "The remaining notes are on the crystal's structure and ground state.", "The magnetic order is undecided, since the lowest states are too close to rank with confidence."], "on_the_method": {"known_error": "We have no test on magnets or on bands as narrow as its electrons' and holes', whose masses depend strongly on the functional and the U, and whose real carriers often hop as small polarons."}}, "run_times": {"this_property": ["r²SCAN+U single point with band energies, 2 runs (10 atoms, 6×6×6 k-mesh, spin-polarised): 34 s (bands at 20 k-points) and 42 s (bands at 36 k-points) on 4 vCPUs (Intel Xeon).", "r²SCAN+U single point with band energies, 2 runs (10 atoms, 6×6×6 k-mesh, bands at 320 k-points, spin-polarised): 16 to 32 s each on 16 vCPUs.", "BoltzTraP2, band interpolation and Boltzmann transport (10 atoms, 4 bands, 20 irreducible k-points): 5 s on 4 vCPUs (Intel Xeon).", "Together these used 18 vCPU-minutes."]}}